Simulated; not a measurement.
{"guest": "As", "face": "Ir(100)", "about": "As in place of Ir, from the face inwards. That bears on whether it gathers at the face of a growing film of Ir, or is buried in it. The real clean face rebuilds into a denser layer, for which this cell has no room.", "method": "Plane-wave PAW DFT in VASP 6.6.1, with its usual datasets at 450 eV. rev-vdW-DF2 made the structures, from the proposals of the learned potential PET-MAD. RPBE, BEEF-vdW and r²SCAN+rVV10 are single points on those, with all lengths scaled to each one's own lattice. The face is an ideal one, in a small cell with no other defect, and energies are electronic unless they say otherwise. The slab is Ir48, 9.6 Å thick with its lowest 16 atoms held, in a cell of 0.60 nm² by 23.2 Å. Its k-mesh is 3×3 for structures and 5×5 for energies, which are extrapolated from a Gaussian smearing of 0.2 eV, and have a dipole correction. The slab's runs have no spin, and each state was tested for a magnet from one start in rev-vdW-DF2. Against rev-vdW-DF2's, lengths are +0.7% in RPBE, +0.6% in BEEF-vdW, -0.4% in r²SCAN+rVV10. The guest is counted from AsH3 less 3/2 H2, in the gas, and the atom that it replaces from solid Ir.", "search": "One Ir atom was replaced in each of 3 of its planes. At each site, PET-MAD relaxed 32 starts up to 1.5 Å off the site, and DFT the lowest one or two that stayed within 2.4 Å of it and left the other atoms on theirs. Any structure in which whole planes of the film had slid was set aside, even if lower, since these values are for the unfaulted film. The guest may be lower between the atoms, on top of the face, or where a neighbour has filled the site, none of which is sought here, and nor is any barrier.", "known_errors": ["Our check against measurements, mostly quoted ones, had only lone atoms in pure metals, with no halogen and only two on a lattice site. It added the interstitials' zero-point energies. For the deepest H's energy against the enthalpy of solution in the bulk, in 14 cases (H), rev-vdW-DF2 was off by a mean 0.11 eV (24% of their mean size), and by 21% in the changes between them, which met our mark. The first figure is 42% in RPBE, 52% in BEEF-vdW and 23% in r²SCAN+rVV10. For the face's state against the deepest, beside the enthalpy of segregation, in 15 cases (C, S, Si and H), rev-vdW-DF2 was off by a mean 0.29 eV (23% of their mean size), and by 56% in the changes between them, which missed our mark. The first figure is 25% in RPBE, 25% in BEEF-vdW and 30% in r²SCAN+rVV10. Those on a lattice site were off by 0.70 eV (50%) and 0.75 eV (79%), against measurements that we had marked beforehand as weak.", "In random samples, the differences between a case's states and tops moved by a mean 0.01 eV (1% of their mean size) and at most 0.10 eV, in 174 cases, with two more k-points each way in rev-vdW-DF2. Lone atoms' formation energies then moved by a mean 0.01 eV (1% of their mean size) and at most 0.14 eV, in 171 cases. The Bader charges' grid wasn't tested.", "Our DFT code, a second code with its own datasets, differed on the energies between states and tops by a mean 0.02 eV (1% of their mean size) and at most 0.14 eV, in 122 cases, and in r²SCAN+rVV10 by a mean 0.02 eV (1% of their mean size) and at most 0.15 eV, in 122 cases. It didn't repeat the formation energies.", "On lattice sites, a larger slab moved those differences in rev-vdW-DF2 by a mean 0.11 eV (13% of their mean size) and at most 0.53 eV, in 18 cases, and the formation energies by a mean 0.09 eV (5% of their mean size) and at most 0.59 eV, in 20 cases.", "Between the atoms, a larger slab moved those differences in rev-vdW-DF2 by a mean 0.08 eV (4% of their mean size) and at most 0.37 eV, in 9 cases, and the formation energies by a mean 0.05 eV (4% of their mean size) and at most 0.20 eV, in 9 cases.", "With three times the starts, on the same potential, 1 of 119 states and 1 of 15 tops were new or over 0.05 eV lower."], "sites": [{"site_under_the_outermost_atoms_Å": 0.0, "the_guest_lies": "beside or over the vacancy, rather than in it", "formation_energy_eV": {"rev-vdW-DF2": -2.33, "RPBE": -1.96, "BEEF-vdW": -2.24, "r²SCAN+rVV10": -2.44, "range": "0.48 eV, 21% of their mean size", "signs": "agree"}, "energy_over_that_at_3.8_Å_eV": {"rev-vdW-DF2": -3.08, "RPBE": -3.14, "BEEF-vdW": -3.0, "r²SCAN+rVV10": -3.43, "range": "0.43 eV, 14% of their mean size", "signs": "agree"}, "in_rev-vdW-DF2": {"move_off_the_site_Å": 2.35, "height_over_the_clean_face's_outermost_atoms_Å": 1.45, "nearest_neighbours_Å": {"Ir": [2.43, 2.43, 2.5]}, "bader_charge_e": 0.25, "largest_move_of_a_film_atom_Å": 0.06, "it_and_its_neighbours_Å": "As 0.00 0.00 1.45; Ir -1.97 0.08 0.03; Ir 1.97 0.08 0.03; Ir 0.00 2.05 0.02"}}, {"site_under_the_outermost_atoms_Å": 1.8, "the_guest_lies": "in the site", "formation_energy_eV": {"rev-vdW-DF2": 0.58, "RPBE": 1.0, "BEEF-vdW": 0.58, "r²SCAN+rVV10": 0.81, "range": "0.42 eV, 57% of their mean size", "signs": "agree"}, "energy_over_that_at_3.8_Å_eV": {"rev-vdW-DF2": -0.16, "RPBE": -0.18, "BEEF-vdW": -0.19, "r²SCAN+rVV10": -0.19, "range": "0.03 eV, 17% of their mean size", "signs": "agree"}, "in_rev-vdW-DF2": {"move_off_the_site_Å": 0.21, "height_over_the_clean_face's_outermost_atoms_Å": -1.62, "nearest_neighbours_Å": {"Ir": [2.55, 2.55, 2.55, 2.55, 2.78, 2.78, 2.78, 2.78, 2.89, 2.89, 2.89, 2.89]}, "bader_charge_e": 0.5, "largest_move_of_a_film_atom_Å": 0.05, "it_and_its_neighbours_Å": "As 0.00 0.00 -1.62; Ir -1.95 0.00 0.02; Ir 1.96 0.00 0.02; Ir 0.00 -1.96 0.02; Ir 0.00 1.96 0.02; Ir -1.96 1.96 -1.84; Ir -1.96 -1.96 -1.84; Ir 1.96 1.96 -1.84; Ir 1.96 -1.96 -1.84; Ir -1.93 0.00 -3.76; Ir 0.00 1.93 -3.76; Ir 0.00 -1.93 -3.76; Ir 1.94 0.00 -3.76"}}, {"site_under_the_outermost_atoms_Å": 3.8, "the_guest_lies": "in the site", "formation_energy_eV": {"rev-vdW-DF2": 0.74, "RPBE": 1.19, "BEEF-vdW": 0.76, "r²SCAN+rVV10": 0.99, "range": "0.45 eV, 49% of their mean size", "signs": "agree"}, "in_rev-vdW-DF2": {"move_off_the_site_Å": 0.01, "height_over_the_clean_face's_outermost_atoms_Å": -3.78, "nearest_neighbours_Å": {"Ir": [2.73, 2.73, 2.74, 2.74, 2.77, 2.77, 2.77, 2.77, 2.77, 2.77, 2.77, 2.77]}, "bader_charge_e": 0.35, "largest_move_of_a_film_atom_Å": 0.04, "it_and_its_neighbours_Å": "As 0.00 0.00 -3.78; Ir 0.00 -1.94 -5.71; Ir 1.94 0.00 -5.71; Ir -1.94 0.00 -5.71; Ir 0.00 1.94 -5.71; Ir -1.96 -1.96 -3.76; Ir 1.96 -1.96 -3.76; Ir 1.96 1.96 -3.76; Ir -1.96 1.96 -3.76; Ir 0.00 1.93 -1.80; Ir 1.93 0.00 -1.80; Ir 0.00 -1.93 -1.80; Ir -1.93 0.00 -1.80"}}], "doubts": ["Some of these results are doubtful; see the notes after them."], "notes_on_the_results": {"doubts": ["The state at 1.8 Å isn't the lowest that was found. A structure with one of the film's atoms moved by over 1.5 Å lies 0.15 eV lower, in rev-vdW-DF2 on the structures' mesh, and such structures weren't sought for themselves."]}, "run_times": ["rev-vdW-DF2 single points on a crystal at several volumes in VASP (1 atoms): 359 s on 16 vCPUs (AMD EPYC).", "RPBE single points on a crystal at several volumes in VASP (1 atoms): 35 s on 16 vCPUs (AMD EPYC).", "BEEF-vdW single points on a crystal at several volumes in VASP (1 atoms): 226 s on 16 vCPUs (Intel Xeon).", "r²SCAN+rVV10 single points on a crystal at several volumes in VASP (1 atoms): 80 s on 16 vCPUs (AMD EPYC).", "a search with the learned potential PET-MAD, 4 runs (48 atoms): 33 to 77 s each on 16 vCPUs (AMD EPYC, Intel Xeon).", "rev-vdW-DF2 relaxation of a slab in VASP, with the learned potential PET-MAD choosing the steps, 6 runs (48 atoms): 438 to 837 s each on 16 vCPUs (AMD EPYC, Intel Xeon).", "rev-vdW-DF2 single point on a slab in VASP, with Bader's charges by critic2, 4 runs (48 atoms): 399 to 636 s each on 16 vCPUs (AMD EPYC).", "RPBE, BEEF-vdW and r²SCAN+rVV10 single points on a slab in VASP, 4 runs (48 atoms): 1,698 to 2,249 s each on 16 vCPUs (AMD EPYC, Intel Xeon).", "rev-vdW-DF2 test for spin in VASP, 4 runs (48 atoms): 666 to 1,022 s each on 16 vCPUs (AMD EPYC).", "rev-vdW-DF2 relaxation of a molecule, and its single points in four functionals, in VASP, 2 runs (2 to 4 atoms): 132 to 254 s each on 16 vCPUs (AMD EPYC)."]}